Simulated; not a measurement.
{"formula": "K3YV2O8", "space_group": "P-3m1", "property": "electronic permittivity and Born charges", "method": {"name": "HSE06 perturbation theory, with the ions held, on the structure from r²SCAN", "program": "dft", "known_error": "In our tests of HSE06 on 19 crystals without moments, the electronic permittivity was typically 2% from the measured one, and at worst 35% too low."}, "notes": ["The indices and the reflectance, at normal incidence, hold well below the gap and above the vibrations, and the polarisability is by Clausius and Mossotti's relation. A single permittivity is a mean over directions, and the single index and the reflectance follow from the mean electronic permittivity. The principal indices are listed lowest first, and the birefringence is their spread.", "Tensors have x along a and y in the plane of a and b, and a Born tensor is that of the atom at its site's listed position, with a row for each direction of the field. An element's sites are numbered in the structure's order.", "The structure's stability wasn't tested in HSE06.", "The remaining notes are on the crystal's structure and ground state.", "A real form can lie above another if it is made at high pressure or temperature. DFT can also misrank two forms, as r²SCAN puts rutile above anatase, and hcp Co above bcc.", "In a chromate or an alkali metal's vanadate, the gap in r²SCAN can be too wide, as four were by 15 to 23% in our tests."], "values": {"electronic_permittivity": 3.03, "refractive_index": 1.74, "principal_refractive_indices": [1.74, 1.741, 1.741], "birefringence": 0.001, "reflectance_below_the_gap": 0.073, "electronic_polarisability_Å3_per_formula_unit": 22.0, "electronic_permittivity_tensor": [[3.03, 0, 0], [0, 3.03, 0], [0, 0, 3.03]], "born_charges_e": [{"site": "K1", "mean": 1.24, "tensor": [[1.26, 0, 0], [0, 1.26, 0], [0, 0, 1.19]]}, {"site": "K2", "mean": 1.2, "tensor": [[1.13, 0, 0], [0, 1.13, 0], [0, 0, 1.33]]}, {"site": "Y", "mean": 4.83, "tensor": [[5.06, 0, 0], [0, 5.06, 0], [0, 0, 4.37]]}, {"site": "V", "mean": 3.72, "tensor": [[3.71, 0, 0], [0, 3.71, 0], [0, 0, 3.76]]}, {"site": "O1", "mean": -1.56, "tensor": [[-0.72, 0, 0], [0, -0.72, 0], [0, 0, -3.24]]}, {"site": "O2", "mean": -2.13, "tensor": [[-3.07, 1.13, -1.14], [1.13, -1.77, 0.66], [-0.96, 0.56, -1.54]]}]}, "structure": {"cell": {"a": 5.919, "c": 7.523}, "sites": [["K", "1a", 0, 0, 0], ["K", "2d", "1/3", "2/3", 0.3178], ["Y", "1b", 0, 0, 0.5], ["V", "2d", "1/3", "2/3", 0.7608], ["O", "2d", "1/3", "2/3", 0.9794], ["O", "6i", 0.1751, 0.8249, 0.679]], "relaxed_in": "r²SCAN", "starting_structure": "a measured one from the Crystallography Open Database"}, "ground_state": {"method": "r²SCAN", "program": "dft", "energy_above_hull_meV_per_atom": 6, "magnetic_order": "none"}, "notes_on_the_results": {"notes": ["The remaining notes are on the crystal's structure and ground state.", "The crystal lies 6 meV per atom above another structure of this formula, one built by analogy with a form of K₃NdV₂O₈, in space group P2_1/m."]}, "run_times": {"this_property": ["HSE06 single point (14 atoms, 18 k-points): 11 s on 16 vCPUs (Intel Xeon).", "HSE06 DFPT permittivity and Born charges with their ground state (14 atoms, 18 k-points, further k-points of its own for the field's response): 28 s on 16 vCPUs (Intel Xeon).", "Together these used 10 vCPU-minutes."]}}